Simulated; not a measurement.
{"material": "amorphous Si₇₁P₂₉ oxide", "family": "silicate glasses and oxynitrides", "design": {"base": "Si", "second": "P", "second_percent": 29, "third": null, "third_percent": 0, "fourth": null, "fourth_percent": 0, "nitrogen": 0}, "nominal_atomic_percent": {"O": 68.2, "P": 9.22, "Si": 22.58}, "method": "One cell of this glass, which learned potentials quenched from the melt and DFT then relaxed. One cell's values scatter about the glass's. Springs kept the hot anions from pairing. So fast a quench leaves more disorder than a real glass has, and the composition may really crystallise or unmix. VASP then calculated the cells in r²SCAN+rVV10 at one k-point, without spin. A cell counts as relaxed if no force is over 0.15 eV/Å. A learned potential proposes how the ions follow a strain or a field, and directions in which it slides are pinned. That can leave one cell's modulus a fifth too high. The moduli are Voigt's averages, an upper bound. Neighbours are counted within 1.32 times the cation's usual distance to its three nearest anions, and their means are over the cations. The mean bond length averages each kind of bond's median. The formation energy is from the elements' crystals and molecules, whose runs had their own cutoff and k-meshes, with no correction. The electrons' responses are plain r²SCAN's. The spectrum is of independent electrons on a finer mesh, with the empty bands raised by HSE06's shift. Tauc's line is fitted where α is 30,000 to 200,000 per cm, and no gap is given where it ends well below the cells' lowest transitions. The index is at 633 nm, from ε∞ in a finite field, with that spectrum's dispersion.", "check_against_measurements": {"summary": "Against measurements on dense films and bulk glasses of oxides and oxynitrides, this method's mean error, and its root-mean-square error in a change, were: density 1% low and 5% (45 cases); Young's modulus 18% low and 21% (29 cases); index 1% high and 3% (34 cases); dielectric constant κ 3% low and 37% (76 cases); Tauc gap 13% low and 23% (31 cases, and 1 with no value). Over amorphous materials of all sorts, they were 1% high and 2% for 50 bond lengths, and 1% high and 13% for 53 coordination numbers. No formation energy or thermal conductivity was compared.", "properties": {"density": {"bar": "met", "least_change_taken_as_resolved": "12%"}, "Young's modulus": {"bar": "missed, with an error in a change of 21% (23% among films), against a bar of 11% and 64% for predicting no change", "least_change_taken_as_resolved": "26%"}, "refractive index": {"bar": "missed, with an error in a change of 4.1% among films, against a bar of 3.5% and 19% for predicting no change", "least_change_taken_as_resolved": "7%"}, "dielectric constant κ": {"bar": "missed, with an error in a change of 37% (45% among films), against a bar of 15% and 90% for predicting no change", "least_change_taken_as_resolved": "57%"}, "Tauc gap": {"bar": "missed, with an error in a change of 23%, against a bar of 9% and 39% for predicting no change", "least_change_taken_as_resolved": "26%"}, "mean bond length": {"bar": "missed, with an error in a change of 2.7% among films, against a bar of 2% and 22% for predicting no change", "least_change_taken_as_resolved": "4%"}, "mean coordination number": {"bar": "missed, with an error in a change of 13% (15% among films), against a bar of 10% and 69% for predicting no change", "least_change_taken_as_resolved": "17%"}}}, "atoms_in_the_cell": {"O": 66, "P": 8, "Si": 23}, "density_g_per_cm3": 2.491, "youngs_modulus_gpa": 75.462, "mean_coordination": 4.097, "mean_bond_length_angstrom": 1.6, "formation_energy_ev_per_atom": -2.735, "static_dielectric_constant": 4.699, "refractive_index": 1.52, "tauc_gap_ev": 7.157, "bulk_modulus_gpa": 44.966, "shear_modulus_gpa": 30.919, "electronic_dielectric_constant": 2.285, "hse06_gap_between_levels_at_gamma_ev": 4.875, "failures": [], "structure_from_the_learned_potential": {"cubic_cell_side_angstrom": 10.892, "positions_angstrom": {"O": [[2.397, 7.952, 0.669], [1.754, 10.839, 10.066], [9.382, 5.706, 2.391], [9.094, 5.601, 10.578], [6.501, 8.003, 7.584], [4.928, 9.844, 6.988], [2.357, 3.824, 1.946], [2.313, 4.561, 7.943], [6.698, 0.794, 3.234], [2.523, 10.117, 5.766], [0.121, 9.293, 0.527], [2.117, 10.368, 3.127], [8.588, 3.693, 6.448], [8.983, 8.161, 3.161], [4.208, 5.378, 0.927], [5.634, 7.889, 2.539], [5.859, 4.335, 6.266], [4.643, 10.608, 4.66], [9.793, 8.181, 6.614], [2.742, 3.474, 10.622], [0.001, 5.133, 8.99], [8.653, 10.242, 7.731], [10.31, 6.496, 4.575], [9.044, 0.039, 5.134], [3.44, 4.036, 5.126], [7.347, 7.354, 0.404], [0.339, 6.799, 10.72], [0.215, 4.089, 6.636], [7.053, 5.754, 9.109], [1.995, 1.981, 4.11], [7.049, 9.726, 5.769], [3.249, 0.37, 7.929], [8.788, 7.827, 9.106], [4.399, 0.082, 10.356], [6.535, 3.745, 10.613], [4.058, 6.037, 6.795], [10.872, 9.297, 8.756], [10.834, 0.498, 3.545], [4.874, 7.802, 10.868], [8.979, 2.73, 10.301], [6.327, 9.749, 0.69], [8.975, 1.998, 3.45], [0.285, 4.408, 0.558], [7.269, 1.399, 6.534], [0.891, 6.584, 6.815], [3.32, 8.18, 3.863], [6.925, 3.016, 4.7], [10.089, 2.061, 8.096], [10.033, 0.463, 10.052], [4.594, 0.112, 1.941], [4.748, 4.517, 8.911], [0.401, 7.39, 2.42], [10.428, 2.011, 5.505], [4.494, 2.123, 3.576], [4.654, 2.91, 1.15], [6.32, 1.294, 0.423], [0.916, 8.531, 4.877], [3.103, 6.465, 9.371], [3.84, 1.647, 6.04], [3.252, 8.929, 9.223], [7.039, 3.087, 2.021], [5.492, 8.041, 5.262], [0.618, 2.414, 10.094], [6.857, 3.161, 8.119], [4.82, 5.931, 4.192], [1.212, 1.661, 1.556]], "P": [[10.6, 5.433, 10.479], [9.811, 6.934, 3.091], [5.367, 0.033, 0.626], [5.994, 8.823, 6.488], [9.801, 1.14, 4.428], [6.152, 2.821, 0.816], [3.508, 4.102, 0.964], [10.075, 1.988, 9.687]], "Si": [[3.625, 5.441, 8.246], [7.359, 2.257, 3.424], [3.131, 10.513, 9.295], [4.798, 7.525, 3.901], [8.015, 6.711, 9.967], [0.044, 7.467, 5.707], [9.971, 3.0, 6.755], [3.816, 0.026, 6.342], [1.335, 3.044, 0.6], [7.031, 3.119, 6.42], [3.407, 2.487, 4.744], [0.811, 7.895, 0.974], [1.437, 0.949, 3.005], [6.327, 4.322, 9.042], [0.278, 10.181, 10.075], [6.053, 8.084, 0.998], [7.962, 10.871, 6.41], [5.099, 0.626, 3.481], [9.472, 8.851, 8.038], [0.89, 5.17, 7.58], [4.611, 5.084, 5.574], [2.258, 9.292, 4.402], [3.391, 7.734, 10.295]]}}, "structure_relaxed_by_dft": {"cubic_cell_side_angstrom": 10.912, "positions_angstrom": {"O": [[2.425, 7.974, 0.664], [1.753, 10.889, 10.032], [9.483, 5.801, 2.354], [9.124, 5.609, 10.587], [6.503, 7.977, 7.554], [4.955, 9.835, 6.97], [2.367, 3.822, 1.946], [2.323, 4.558, 7.945], [6.718, 0.79, 3.205], [2.553, 10.158, 5.76], [0.16, 9.334, 0.526], [2.097, 10.374, 3.13], [8.573, 3.642, 6.455], [9.056, 8.218, 3.239], [4.181, 5.38, 0.895], [5.62, 7.904, 2.51], [5.859, 4.334, 6.257], [4.677, 10.622, 4.65], [9.808, 8.183, 6.639], [2.733, 3.456, 10.64], [0.059, 5.172, 9.067], [8.664, 10.253, 7.747], [10.365, 6.509, 4.589], [9.037, 0.08, 5.154], [3.445, 4.037, 5.116], [7.36, 7.362, 0.396], [0.337, 6.817, 10.815], [0.161, 4.116, 6.715], [7.089, 5.747, 9.12], [2.01, 1.968, 4.121], [7.082, 9.715, 5.776], [3.32, 0.373, 7.928], [8.795, 7.84, 9.123], [4.391, 0.093, 10.379], [6.539, 3.739, 10.627], [4.062, 6.044, 6.794], [10.887, 9.308, 8.779], [10.851, 0.521, 3.585], [4.892, 7.791, 10.847], [8.97, 2.714, 10.34], [6.313, 9.761, 0.66], [8.996, 2.027, 3.484], [0.273, 4.407, 0.582], [7.218, 1.365, 6.569], [0.89, 6.596, 6.858], [3.324, 8.2, 3.869], [6.901, 2.966, 4.715], [10.081, 2.055, 8.137], [10.05, 0.462, 10.082], [4.605, 0.111, 1.932], [4.757, 4.562, 8.942], [0.458, 7.487, 2.476], [10.457, 2.017, 5.544], [4.5, 2.117, 3.557], [4.666, 2.927, 1.143], [6.316, 1.296, 0.421], [0.935, 8.552, 4.941], [3.081, 6.491, 9.361], [3.896, 1.65, 6.029], [3.253, 8.961, 9.24], [7.046, 3.085, 2.02], [5.515, 8.064, 5.23], [0.587, 2.423, 10.125], [6.824, 3.155, 8.13], [4.822, 5.946, 4.192], [1.2, 1.658, 1.567]], "P": [[10.632, 5.458, 10.545], [9.877, 6.998, 3.116], [5.366, 0.035, 0.613], [6.014, 8.816, 6.467], [9.82, 1.166, 4.46], [6.159, 2.826, 0.812], [3.502, 4.097, 0.95], [10.071, 1.984, 9.724]], "Si": [[3.625, 5.456, 8.25], [7.374, 2.255, 3.424], [3.146, 10.548, 9.294], [4.8, 7.537, 3.886], [8.038, 6.713, 9.986], [0.049, 7.475, 5.739], [9.971, 2.995, 6.796], [3.862, 0.024, 6.333], [1.32, 3.043, 0.61], [7.005, 3.095, 6.433], [3.425, 2.486, 4.739], [0.842, 7.94, 1.007], [1.432, 0.944, 3.017], [6.332, 4.329, 9.061], [0.287, 10.21, 10.085], [6.056, 8.09, 0.971], [7.96, 10.883, 6.43], [5.118, 0.624, 3.468], [9.486, 8.863, 8.059], [0.892, 5.184, 7.629], [4.612, 5.089, 5.571], [2.258, 9.309, 4.413], [3.398, 7.749, 10.295]]}}, "run_times": ["melt and quench on the learned potential PET-MAD-S 1.6 (with VASP's single points, to correct its pressure), 6 runs (97 to 104 atoms): 5,704 to 8,629 s each on 4 vCPUs (AMD EPYC, Intel Xeon).", "r²SCAN+rVV10 relaxation in VASP, 6 runs (97 to 104 atoms): 290 to 1,538 s each on 16 vCPUs (AMD EPYC, Intel Xeon).", "r²SCAN response to a field in VASP, 4 runs (97 to 104 atoms): 677 to 1,994 s each on 16 vCPUs (AMD EPYC, Intel Xeon).", "r²SCAN response to a field in VASP (again, by damped steps, as the Born charges had missed their sum rule), 2 runs (104 atoms): 1,597 to 2,429 s each on 16 vCPUs (AMD EPYC, Intel Xeon).", "r²SCAN+rVV10 force constants in VASP, 4 runs (97 to 104 atoms): 502 to 667 s each on 16 vCPUs (AMD EPYC, Intel Xeon).", "r²SCAN+rVV10 elastic constants in VASP, 6 runs (97 to 104 atoms): 798 to 1,339 s each on 16 vCPUs (AMD EPYC, Intel Xeon).", "HSE06 levels in VASP, 4 runs (97 to 104 atoms): 146 to 221 s each on 16 vCPUs (AMD EPYC, Intel Xeon).", "r²SCAN optical spectrum in VASP, 4 runs (97 to 104 atoms): 386 to 609 s each on 16 vCPUs (AMD EPYC)."]}